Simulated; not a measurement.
{"formula": "BaPd2P4", "space_group": "I4/mmm", "property": "electron–phonon coupling and superconductivity", "method": {"name": "Harmonic phonons and their coupling to the electrons by linear response in r²SCAN, without spin–orbit coupling, and then the isotropic Eliashberg equations, with an assumed μ* of 0.13, the conventional value (arXiv:cond-mat/9604124), which we take at the phonons' root mean square energy", "program": "dft", "known_error": "In our tests on 39 superconductors it gave 0.3 to 5.5 times the measured transition temperature, and typically 1.3 times, on 20 its λ was typically 1.5 times the value inferred from experiment, and a few metals that hardly superconduct, or don't, got transitions of up to 12 K."}, "notes": ["The mesh of phonons stands for a supercell 11 Å wide. The electrons' smearing of 0.4 eV, with which the phonons were calculated, can hide a weak charge-density wave. For the sums over the Fermi surface, the phonons and their coupling were interpolated onto a much denser mesh.", "A transition temperature of zero means that none was found down to 0.1 K.", "Our own script gets the gap at 0 K, which is Δ and not 2Δ, from the isotropic transition by Mitrović's fit, the coherence length from that gap, and the penetration depth from λ and the plasma energy, as means over directions for a crystal without defects."], "caution": "Some of these results are doubtful; see the notes after them.", "structure": {"cell": {"a": 6.845, "c": 5.962}, "sites": [["Ba", "2a", 0, 0, 0], ["Pd", "4d", 0, 0.5, 0.25], ["P", "8j", 0.2732, 0.5, 0]], "relaxed_in": "r²SCAN", "starting_structure": "a calculated one from the Materials Project"}, "values": {"electron_phonon_coupling_lambda": 0.38, "lambda_by_the_element_that_moves": {"Ba": 0.08, "Pd": 0.13, "P": 0.17}, "three_lowest_branches_share_of_lambda_percent": 33, "most_strongly_coupled_share_of_the_zone_that_gives_half_of_lambda_percent": 41, "superconducting_temperature_K": 0.17, "superconducting_temperature_at_other_mu_star_K": {"0.10": 0.44, "0.16": 0}, "superconducting_temperature_anisotropic_K": 0.43, "superconducting_temperature_by_mcmillans_formula_K": 0.22, "superconducting_temperature_by_allen_and_dynes_formula_K": 0.22, "superconducting_gap_meV": 0.026, "london_penetration_depth_nm": 79, "coherence_length_nm": 3000, "sommerfeld_coefficient_with_phonon_enhancement_mJ_per_K2_per_mol_of_formula_units": 5.5, "states_of_both_spins_at_fermi_level_per_eV_per_atom": 0.24, "plasma_energy_eV": 3.0, "root_mean_square_fermi_speed_1e6_m_per_s": 0.52, "coupling_weighted_logarithmic_mean_phonon_energy_meV": 15, "coupling_weighted_root_mean_square_phonon_energy_meV": 25, "lambda_times_mean_square_phonon_energy_meV2": 240, "phonon_energy_below_which_half_of_lambda_lies_meV": 13, "highest_phonon_energy_meV": 59}, "ground_state": {"method": "r²SCAN", "program": "dft", "energy_above_hull_meV_per_atom": 21, "magnetic_order": "none"}, "notes_on_the_results": {"notes": ["The anisotropic transition temperature is from equations that let the gap vary over the Fermi surface, and follow the density of states away from the Fermi level. At a quarter of that temperature, the middle 90% of the states at the Fermi level have gaps of 0.022 to 0.092 meV, a spread of 146% of their mean. With a transition under 1 K, that spread is unsure, and isn't among the values.", "With an eighth of the points on the mesh for the Fermi surface, λ comes out within 1%, and the transition within 0.1 K. The full mesh's density of states is within 3% of the converged one. The phonons' own mesh wasn't refined."]}, "run_times": {"this_property": ["r²SCAN single point, 2 runs (7 atoms): 6 s (4×4×4 k-mesh) and 22 s (9×9×9 k-mesh) on 4 vCPUs (Intel Xeon).", "r²SCAN relaxation (7 atoms, 256 k-points, 2 steps): 14 s on 4 vCPUs (Intel Xeon).", "r²SCAN DFPT electron–phonon coupling with its ground state, Boltzmann resistivity and Eliashberg equations (7 atoms, 6×6×6 k-mesh, 2×2×2 q-mesh, 16×16×16 fine k- and q-mesh): 28 min on 16 vCPUs (Intel Xeon).", "Together these used 7.5 vCPU-hours."]}}